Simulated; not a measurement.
{"material": "amorphous Mg₀.₆Al₀.₄O₁.₂ on 3C-SiC", "family": "amorphous insulators on silicon, germanium and other cubic channels", "design": {"channel": "3C-SiC", "host": "Mg", "guest": "Al", "share": 0.4, "nitrogen": 0}, "what": "one periodic stack of amorphous Mg₀.₆Al₀.₄O₁.₂ and 3C-SiC(001), with two interfaces", "formula": "Al18Mg27C60O74Si70", "method": "A stack is periodic, with two abrupt interfaces on 3C-SiC(001), and has no native oxide, interlayer, hydrogen or fixed charge. Both of the channel's faces end in Si. The insulator has just enough extra anions to take the electrons of the faces' cut bonds. The insulator was melted and quenched between the faces by the learned potential PET-MAD, with every mass set to 25 u, under restraints that keep the channel whole, its back bonds free of anions, the anions apart and the film unpolarised. Then r²SCAN relaxed it for up to about eight steps at one k-point, with the channel's inner planes held, and lined up the two sides by the potentials at their atoms. The insulator's edges are medians over 6 cells of the glass alone, which PET-MAD quenched and r²SCAN relaxed. They are from PBE0 with 1/ε∞ of exact exchange, in one snapshot of PET-MAD's zero-point and 300 K vibrations. The channel's edges are HSE06's at r²SCAN's lattice, with the valence edge raised as spin–orbit coupling raises r²SCAN's. The code is our DFT code, but for the channel's lattice and spin–orbit shift and the glass's ε∞, which are VASP's.", "check_against_measurements": {"summary": "This method failed its check, against internal photoemission from one group on 12 channels and photoemission from seven groups on silicon. Between channels, a change in the insulator's conduction edge over the channel's valence edge was 0.68 eV off (root mean square), where 0.5 was allowed and predicting no change gives 0.70. A change of insulator was 0.69 eV off for electrons, against 0.64, and 0.87 for holes, against 0.92. Without silica, both were about twice as far off as predicting no change. Against internal photoemission, the conduction edges of insulators other than silica lay 0.5 eV too low on silicon, on average, and 0.5 eV too high on germanium. Barriers for holes were 0.7 eV too high on average, and Al₂O₃'s and HfO₂'s on silicon 0.9 to 2.3 eV too high. Nine of the alloy channels weren't compared, SiGe among them. The channel's gap, which the barrier for electrons subtracts, is unchecked, as are the density, the permittivity and the bonds.", "properties": {}}, "caveats": ["The potential feels no long-range field, and it sets where the ions near the interface end up, and so the interface's dipole. Melting eight pairs again in r²SCAN moved their mean barriers by up to 0.7 eV, and the standard errors leave that out.", "A stack has a gap if r²SCAN gives it over 0.3 eV at its one k-point. The others are averaged in, and the mean is unsound if they are the majority.", "By our own rule, a cell is partly crystallised if its cations' strongest Bragg peak is over half a perfect crystal's. Glassy ones have 0.15 to 0.4 of it, and some lie between.", "The hybrid's gaps of these glasses can miss those of real films by about 2 eV either way. Silica's is 9.9 eV against a measured 8.9 (Afanas'ev and Stesmans, 2000)."], "this_stack": {"electron_barrier_ev": 2.411, "hole_barrier_ev": 1.766, "r2scan_gap_at_one_k_point_ev": 2.441}, "mean_of_all_stacks": {"electron_barrier_ev": 2.461, "hole_barrier_ev": 1.717, "percent_with_a_gap": 100.0}, "partly_crystallised": false, "strongest_bragg_peak_of_the_cations": 0.258, "mean_atom_of_the_channel_faces": {"bonds_to_insulator_anions": 2.05, "bonds_to_insulator_cations": 0.1, "bonds_along_the_face": 0.0, "share_with_under_four_bonds": 0.0}, "largest_force_left_ev_angstrom": 0.048, "quench_ps": 13.8, "structure_from_learned_potential": {"lattice_angstrom": [[8.708, 4.354, 0.0], [-4.354, 8.708, 0.0], [0.0, 0.0, 29.538]], "sites_fractional": [["Si", 0.9896, 0.9969, 0.4382], ["Si", 0.2656, 0.0986, 0.4433], ["Si", 0.1886, 0.396, 0.4387], ["Si", 0.4747, 0.4777, 0.4522], ["Si", 0.3968, 0.81, 0.4505], ["Si", 0.7111, 0.9019, 0.438], ["Si", 0.6294, 0.1962, 0.4443], ["Si", 0.9109, 0.3074, 0.437], ["Si", 0.8191, 0.6178, 0.4458], ["Si", 0.1055, 0.6959, 0.4383], ["C", 0.2417, 0.2469, 0.404], ["C", 0.3457, 0.9513, 0.4089], ["C", 0.4505, 0.6467, 0.4134], ["C", 0.5465, 0.3431, 0.4108], ["C", 0.6542, 0.0511, 0.4044], ["C", 0.7579, 0.7499, 0.4047], ["C", 0.849, 0.4605, 0.4064], ["C", 0.9481, 0.1507, 0.4028], ["C", 0.0499, 0.8474, 0.4041], ["C", 0.1487, 0.548, 0.4027], ["Si", 0.098, 0.1989, 0.3664], ["Si", 0.2016, 0.8995, 0.3684], ["Si", 0.3041, 0.5999, 0.3698], ["Si", 0.3988, 0.2964, 0.3699], ["Si", 0.4974, 0.0009, 0.3697], ["Si", 0.5992, 0.6972, 0.3713], ["Si", 0.6965, 0.4027, 0.3705], ["Si", 0.7998, 0.101, 0.3665], ["Si", 0.902, 0.7988, 0.3668], ["Si", 0.9982, 0.502, 0.3671], ["C", 0.15, 0.05, 0.3317], ["C", 0.45, 0.15, 0.3317], ["C", 0.35, 0.45, 0.3317], ["C", 0.65, 0.55, 0.3317], ["C", 0.55, 0.85, 0.3317], ["C", 0.85, 0.95, 0.3317], ["C", 0.75, 0.25, 0.3317], ["C", 0.05, 0.35, 0.3317], ["C", 0.95, 0.65, 0.3317], ["C", 0.25, 0.75, 0.3317], ["Si", 0.0, 0.0, 0.2948], ["Si", 0.3, 0.1, 0.2948], ["Si", 0.2, 0.4, 0.2948], ["Si", 0.5, 0.5, 0.2948], ["Si", 0.4, 0.8, 0.2948], ["Si", 0.7, 0.9, 0.2948], ["Si", 0.6, 0.2, 0.2948], ["Si", 0.9, 0.3, 0.2948], ["Si", 0.8, 0.6, 0.2948], ["Si", 0.1, 0.7, 0.2948], ["C", 0.25, 0.25, 0.258], ["C", 0.35, 0.95, 0.258], ["C", 0.45, 0.65, 0.258], ["C", 0.55, 0.35, 0.258], ["C", 0.65, 0.05, 0.258], ["C", 0.75, 0.75, 0.258], ["C", 0.85, 0.45, 0.258], ["C", 0.95, 0.15, 0.258], ["C", 0.05, 0.85, 0.258], ["C", 0.15, 0.55, 0.258], ["Si", 0.1, 0.2, 0.2211], ["Si", 0.2, 0.9, 0.2211], ["Si", 0.3, 0.6, 0.2211], ["Si", 0.4, 0.3, 0.2211], ["Si", 0.5, 1.0, 0.2211], ["Si", 0.6, 0.7, 0.2211], ["Si", 0.7, 0.4, 0.2211], ["Si", 0.8, 0.1, 0.2211], ["Si", 0.9, 0.8, 0.2211], ["Si", 1.0, 0.5, 0.2211], ["C", 0.15, 0.05, 0.1843], ["C", 0.45, 0.15, 0.1843], ["C", 0.35, 0.45, 0.1843], ["C", 0.65, 0.55, 0.1843], ["C", 0.55, 0.85, 0.1843], ["C", 0.85, 0.95, 0.1843], ["C", 0.75, 0.25, 0.1843], ["C", 0.05, 0.35, 0.1843], ["C", 0.95, 0.65, 0.1843], ["C", 0.25, 0.75, 0.1843], ["Si", 0.0, 0.0, 0.1474], ["Si", 0.3, 0.1, 0.1474], ["Si", 0.2, 0.4, 0.1474], ["Si", 0.5, 0.5, 0.1474], ["Si", 0.4, 0.8, 0.1474], ["Si", 0.7, 0.9, 0.1474], ["Si", 0.6, 0.2, 0.1474], ["Si", 0.9, 0.3, 0.1474], ["Si", 0.8, 0.6, 0.1474], ["Si", 0.1, 0.7, 0.1474], ["C", 0.25, 0.25, 0.1106], ["C", 0.35, 0.95, 0.1106], ["C", 0.45, 0.65, 0.1106], ["C", 0.55, 0.35, 0.1106], ["C", 0.65, 0.05, 0.1106], ["C", 0.75, 0.75, 0.1106], ["C", 0.85, 0.45, 0.1106], ["C", 0.95, 0.15, 0.1106], ["C", 0.05, 0.85, 0.1106], ["C", 0.15, 0.55, 0.1106], ["Si", 0.0993, 0.2011, 0.0747], ["Si", 0.1995, 0.8995, 0.0705], ["Si", 0.2997, 0.6011, 0.0735], ["Si", 0.4011, 0.2982, 0.0759], ["Si", 0.4961, 0.9963, 0.073], ["Si", 0.5977, 0.6999, 0.0736], ["Si", 0.6997, 0.4004, 0.0758], ["Si", 0.8004, 0.1012, 0.0743], ["Si", 0.9026, 0.8034, 0.073], ["Si", 0.9986, 0.5047, 0.0761], ["C", 0.1499, 0.0555, 0.0335], ["C", 0.4497, 0.1509, 0.038], ["C", 0.3533, 0.446, 0.0392], ["C", 0.6508, 0.5471, 0.0387], ["C", 0.5412, 0.8458, 0.0333], ["C", 0.8522, 0.9557, 0.0342], ["C", 0.7486, 0.2528, 0.0389], ["C", 0.0468, 0.3562, 0.041], ["C", 0.9508, 0.6507, 0.0379], ["C", 0.2462, 0.7455, 0.0309], ["Si", 0.99, 0.0366, 0.9968], ["Si", 0.3018, 0.1241, 0.9996], ["Si", 0.1975, 0.4017, 0.0069], ["Si", 0.508, 0.4797, 0.004], ["Si", 0.4006, 0.7667, 0.992], ["Si", 0.6966, 0.9009, 0.0013], ["Si", 0.6028, 0.195, 0.0035], ["Si", 0.8939, 0.3219, 0.0053], ["Si", 0.7985, 0.6054, 0.0036], ["Si", 0.0936, 0.6738, 0.9956], ["O", 0.5964, 0.2829, 0.7763], ["Mg", 0.7115, 0.3766, 0.7301], ["Mg", 0.4852, 0.6823, 0.9027], ["Mg", 0.9236, 0.8422, 0.6957], ["Mg", 0.4956, 0.4877, 0.5681], ["O", 0.4946, 0.8958, 0.6455], ["O", 0.2397, 0.1126, 0.6371], ["O", 0.068, 0.8735, 0.8677], ["Mg", 0.8381, 0.9314, 0.5851], ["O", 0.9944, 0.9234, 0.6417], ["O", 0.0478, 0.3507, 0.4661], ["Al", 0.4569, 0.0431, 0.5147], ["O", 0.3049, 0.6408, 0.8617], ["O", 0.8391, 0.0191, 0.832], ["Mg", 0.1572, 0.1427, 0.9199], ["Al", 0.1856, 0.4599, 0.583], ["Al", 0.6874, 0.9207, 0.8507], ["O", 0.1697, 0.3018, 0.5536], ["O", 0.9435, 0.1904, 0.976], ["Mg", 0.1263, 0.6846, 0.8303], ["O", 0.4246, 0.6832, 0.5607], ["O", 0.5489, 0.5881, 0.8416], ["O", 0.9913, 0.8278, 0.76], ["O", 0.3468, 0.0674, 0.9516], ["O", 0.3349, 0.6364, 0.6748], ["Al", 0.5637, 0.9873, 0.5987], ["O", 0.5937, 0.0818, 0.8473], ["O", 0.5694, 0.3025, 0.5799], ["O", 0.4286, 0.0624, 0.5715], ["O", 0.9588, 0.574, 0.8264], ["O", 0.2337, 0.7301, 0.4723], ["Mg", 0.3431, 0.2315, 0.5887], ["O", 0.6982, 0.7887, 0.6952], ["Al", 0.646, 0.9693, 0.6853], ["O", 0.0256, 0.9802, 0.9465], ["O", 0.553, 0.3371, 0.9763], ["O", 0.3675, 0.8123, 0.9412], ["O", 0.6001, 0.1364, 0.4949], ["Mg", 0.8703, 0.1334, 0.6576], ["Mg", 0.0517, 0.7332, 0.6136], ["Al", 0.4269, 0.7203, 0.8198], ["O", 0.5513, 0.4658, 0.5007], ["Mg", 0.8406, 0.9662, 0.7712], ["Al", 0.6267, 0.2621, 0.8352], ["Al", 0.2647, 0.7591, 0.5399], ["O", 0.0986, 0.0671, 0.7933], ["O", 0.4866, 0.3101, 0.8715], ["O", 0.276, 0.8414, 0.8074], ["O", 0.8122, 0.0226, 0.7108], ["Mg", 0.4558, 0.1278, 0.8955], ["O", 0.9655, 0.1224, 0.5905], ["O", 0.649, 0.0512, 0.9751], ["Mg", 0.4991, 0.0029, 0.7877], ["Mg", 0.9754, 0.3716, 0.8407], ["O", 0.8163, 0.3247, 0.6729], ["O", 0.6687, 0.8625, 0.7882], ["O", 0.1599, 0.5304, 0.9756], ["Al", 0.1159, 0.0179, 0.6084], ["O", 0.5421, 0.3352, 0.6913], ["O", 0.7444, 0.7499, 0.9783], ["O", 0.2075, 0.3608, 0.8166], ["O", 0.4996, 0.8453, 0.8592], ["Al", 0.6445, 0.7216, 0.7483], ["Mg", 0.4588, 0.7021, 0.6283], ["Al", 0.9497, 0.8396, 0.9127], ["Mg", 0.3473, 0.9987, 0.6778], ["O", 0.7751, 0.2662, 0.4658], ["O", 0.7458, 0.6327, 0.4945], ["O", 0.2302, 0.2678, 0.9757], ["O", 0.9482, 0.6467, 0.6773], ["O", 0.2787, 0.0831, 0.8687], ["O", 0.1744, 0.8743, 0.577], ["Mg", 0.6873, 0.3141, 0.5276], ["Mg", 0.3801, 0.4536, 0.8471], ["O", 0.2446, 0.8768, 0.718], ["O", 0.7053, 0.0435, 0.6318], ["O", 0.9756, 0.6477, 0.4695], ["O", 0.0193, 0.7225, 0.9503], ["O", 0.5131, 0.0558, 0.7177], ["Mg", 0.7474, 0.5455, 0.8272], ["Mg", 0.3829, 0.4438, 0.6726], ["O", 0.7808, 0.8329, 0.8934], ["O", 0.1216, 0.0425, 0.4679], ["O", 0.8463, 0.4613, 0.9768], ["O", 0.3078, 0.3531, 0.7265], ["Al", 0.1811, 0.4254, 0.7598], ["O", 0.6553, 0.905, 0.5567], ["Mg", 0.6507, 0.3581, 0.6358], ["O", 0.4703, 0.6111, 0.9713], ["Al", 0.9969, 0.2939, 0.5728], ["O", 0.866, 0.3885, 0.5474], ["O", 0.1957, 0.6094, 0.764], ["O", 0.5753, 0.8493, 0.4651], ["Al", 0.2324, 0.1761, 0.8191], ["O", 0.4646, 0.7064, 0.759], ["Al", 0.4587, 0.2407, 0.7375], ["Mg", 0.9084, 0.5891, 0.5382], ["O", 0.3606, 0.1419, 0.7799], ["O", 0.3418, 0.4305, 0.6085], ["O", 0.8678, 0.7262, 0.5861], ["Al", 0.3058, 0.7055, 0.727], ["O", 0.3779, 0.8792, 0.5043], ["O", 0.0453, 0.4157, 0.6179], ["O", 0.607, 0.5613, 0.6246], ["O", 0.7429, 0.5736, 0.7582], ["Al", 0.0067, 0.0393, 0.8451], ["Mg", 0.7708, 0.6588, 0.6411], ["Mg", 0.9561, 0.6093, 0.7566], ["O", 0.8504, 0.9498, 0.4672], ["Al", 0.1555, 0.9116, 0.7681], ["O", 0.777, 0.3545, 0.8435], ["Mg", 0.2856, 0.8809, 0.8788], ["Mg", 0.5991, 0.7434, 0.5248], ["O", 0.3511, 0.154, 0.4846], ["Mg", 0.9758, 0.4434, 0.6768], ["O", 0.3161, 0.4446, 0.4696], ["O", 0.0436, 0.1994, 0.8696], ["O", 0.0119, 0.4153, 0.7415], ["O", 0.1409, 0.6201, 0.5596]]}, "structure_after_r2scan": {"lattice_angstrom": [[8.708, 4.354, 0.0], [-4.354, 8.708, 0.0], [0.0, 0.0, 29.538]], "sites_fractional": [["Si", 0.9916, 0.9969, 0.4374], ["Si", 0.2678, 0.0994, 0.4424], ["Si", 0.1909, 0.3965, 0.4381], ["Si", 0.4784, 0.4782, 0.4517], ["Si", 0.398, 0.811, 0.4502], ["Si", 0.7122, 0.9017, 0.4377], ["Si", 0.6292, 0.1959, 0.444], ["Si", 0.9123, 0.3067, 0.4366], ["Si", 0.8216, 0.6172, 0.446], ["Si", 0.1088, 0.6969, 0.4378], ["C", 0.2429, 0.2475, 0.4033], ["C", 0.3475, 0.952, 0.4083], ["C", 0.4528, 0.6473, 0.4129], ["C", 0.548, 0.3429, 0.4101], ["C", 0.6544, 0.0508, 0.4041], ["C", 0.759, 0.749, 0.4046], ["C", 0.8504, 0.4603, 0.4063], ["C", 0.949, 0.1506, 0.4023], ["C", 0.0514, 0.8474, 0.4035], ["C", 0.1501, 0.5485, 0.4023], ["Si", 0.0987, 0.1992, 0.3665], ["Si", 0.2027, 0.9, 0.3685], ["Si", 0.3056, 0.6, 0.37], ["Si", 0.3998, 0.2969, 0.3699], ["Si", 0.4981, 0.0008, 0.3697], ["Si", 0.5999, 0.6972, 0.3716], ["Si", 0.6974, 0.4024, 0.3707], ["Si", 0.8, 0.1011, 0.3667], ["Si", 0.9026, 0.7986, 0.367], ["Si", 0.9992, 0.5027, 0.3673], ["C", 0.15, 0.05, 0.3317], ["C", 0.45, 0.15, 0.3317], ["C", 0.35, 0.45, 0.3317], ["C", 0.65, 0.55, 0.3317], ["C", 0.55, 0.85, 0.3317], ["C", 0.85, 0.95, 0.3317], ["C", 0.75, 0.25, 0.3317], ["C", 0.05, 0.35, 0.3317], ["C", 0.95, 0.65, 0.3317], ["C", 0.25, 0.75, 0.3317], ["Si", 0.0, 0.0, 0.2948], ["Si", 0.3, 0.1, 0.2948], ["Si", 0.2, 0.4, 0.2948], ["Si", 0.5, 0.5, 0.2948], ["Si", 0.4, 0.8, 0.2948], ["Si", 0.7, 0.9, 0.2948], ["Si", 0.6, 0.2, 0.2948], ["Si", 0.9, 0.3, 0.2948], ["Si", 0.8, 0.6, 0.2948], ["Si", 0.1, 0.7, 0.2948], ["C", 0.25, 0.25, 0.258], ["C", 0.35, 0.95, 0.258], ["C", 0.45, 0.65, 0.258], ["C", 0.55, 0.35, 0.258], ["C", 0.65, 0.05, 0.258], ["C", 0.75, 0.75, 0.258], ["C", 0.85, 0.45, 0.258], ["C", 0.95, 0.15, 0.258], ["C", 0.05, 0.85, 0.258], ["C", 0.15, 0.55, 0.258], ["Si", 0.1, 0.2, 0.2211], ["Si", 0.2, 0.9, 0.2211], ["Si", 0.3, 0.6, 0.2211], ["Si", 0.4, 0.3, 0.2211], ["Si", 0.5, 1.0, 0.2211], ["Si", 0.6, 0.7, 0.2211], ["Si", 0.7, 0.4, 0.2211], ["Si", 0.8, 0.1, 0.2211], ["Si", 0.9, 0.8, 0.2211], ["Si", 1.0, 0.5, 0.2211], ["C", 0.15, 0.05, 0.1843], ["C", 0.45, 0.15, 0.1843], ["C", 0.35, 0.45, 0.1843], ["C", 0.65, 0.55, 0.1843], ["C", 0.55, 0.85, 0.1843], ["C", 0.85, 0.95, 0.1843], ["C", 0.75, 0.25, 0.1843], ["C", 0.05, 0.35, 0.1843], ["C", 0.95, 0.65, 0.1843], ["C", 0.25, 0.75, 0.1843], ["Si", 0.0, 0.0, 0.1474], ["Si", 0.3, 0.1, 0.1474], ["Si", 0.2, 0.4, 0.1474], ["Si", 0.5, 0.5, 0.1474], ["Si", 0.4, 0.8, 0.1474], ["Si", 0.7, 0.9, 0.1474], ["Si", 0.6, 0.2, 0.1474], ["Si", 0.9, 0.3, 0.1474], ["Si", 0.8, 0.6, 0.1474], ["Si", 0.1, 0.7, 0.1474], ["C", 0.25, 0.25, 0.1106], ["C", 0.35, 0.95, 0.1106], ["C", 0.45, 0.65, 0.1106], ["C", 0.55, 0.35, 0.1106], ["C", 0.65, 0.05, 0.1106], ["C", 0.75, 0.75, 0.1106], ["C", 0.85, 0.45, 0.1106], ["C", 0.95, 0.15, 0.1106], ["C", 0.05, 0.85, 0.1106], ["C", 0.15, 0.55, 0.1106], ["Si", 0.0995, 0.2011, 0.0742], ["Si", 0.2, 0.8994, 0.0701], ["Si", 0.2999, 0.601, 0.073], ["Si", 0.4011, 0.2982, 0.0757], ["Si", 0.4968, 0.9959, 0.0728], ["Si", 0.5981, 0.6995, 0.0733], ["Si", 0.6998, 0.4002, 0.0755], ["Si", 0.8008, 0.1009, 0.0739], ["Si", 0.9029, 0.8028, 0.0726], ["Si", 0.9988, 0.5043, 0.0756], ["C", 0.1509, 0.0557, 0.0334], ["C", 0.4505, 0.1507, 0.0382], ["C", 0.3531, 0.4456, 0.039], ["C", 0.6507, 0.5466, 0.0386], ["C", 0.5427, 0.8455, 0.0335], ["C", 0.853, 0.9551, 0.0339], ["C", 0.7489, 0.2527, 0.0388], ["C", 0.047, 0.3558, 0.0405], ["C", 0.9512, 0.6504, 0.0373], ["C", 0.2478, 0.7457, 0.0303], ["Si", 0.9917, 0.0366, 0.9963], ["Si", 0.304, 0.1232, 0.9995], ["Si", 0.1979, 0.4013, 0.0064], ["Si", 0.5077, 0.4794, 0.0037], ["Si", 0.4045, 0.7675, 0.9916], ["Si", 0.6973, 0.9005, 0.0009], ["Si", 0.603, 0.195, 0.0034], ["Si", 0.8939, 0.3208, 0.0047], ["Si", 0.7985, 0.6045, 0.0032], ["Si", 0.0951, 0.6734, 0.995], ["O", 0.6151, 0.2867, 0.7767], ["Mg", 0.7311, 0.3809, 0.7309], ["Mg", 0.5075, 0.6911, 0.903], ["Mg", 0.942, 0.8445, 0.6965], ["Mg", 0.5097, 0.4906, 0.5689], ["O", 0.5129, 0.902, 0.6453], ["O", 0.2546, 0.115, 0.6389], ["O", 0.0832, 0.8785, 0.868], ["Mg", 0.8549, 0.9321, 0.5868], ["O", 0.0077, 0.924, 0.6416], ["O", 0.05, 0.3503, 0.4649], ["Al", 0.4558, 0.0476, 0.5149], ["O", 0.322, 0.6446, 0.8622], ["O", 0.8569, 0.0219, 0.8324], ["Mg", 0.1703, 0.1424, 0.9197], ["Al", 0.2009, 0.4638, 0.583], ["Al", 0.7042, 0.9253, 0.8504], ["O", 0.1851, 0.3057, 0.5539], ["O", 0.9415, 0.1887, 0.9757], ["Mg", 0.1439, 0.6879, 0.8307], ["O", 0.4405, 0.6885, 0.561], ["O", 0.5669, 0.5934, 0.8422], ["O", 0.0095, 0.8308, 0.7605], ["O", 0.3513, 0.0685, 0.9514], ["O", 0.3553, 0.642, 0.6753], ["Al", 0.5808, 0.9945, 0.5985], ["O", 0.6121, 0.0867, 0.8475], ["O", 0.582, 0.304, 0.5807], ["O", 0.4408, 0.0654, 0.5719], ["O", 0.9778, 0.5771, 0.8267], ["O", 0.2395, 0.7321, 0.4704], ["Mg", 0.3572, 0.2347, 0.5914], ["O", 0.7144, 0.7916, 0.6952], ["Al", 0.6646, 0.9732, 0.6855], ["O", 0.0316, 0.9811, 0.9464], ["O", 0.553, 0.3368, 0.9762], ["O", 0.3831, 0.8174, 0.9406], ["O", 0.6006, 0.1358, 0.4943], ["Mg", 0.8868, 0.1385, 0.6584], ["Mg", 0.0664, 0.7336, 0.6143], ["Al", 0.4436, 0.7236, 0.8203], ["O", 0.5555, 0.4633, 0.4999], ["Mg", 0.8599, 0.971, 0.7715], ["Al", 0.6441, 0.2671, 0.8359], ["Al", 0.2788, 0.7635, 0.5421], ["O", 0.1161, 0.0716, 0.7936], ["O", 0.5023, 0.3128, 0.8715], ["O", 0.2901, 0.8419, 0.8079], ["O", 0.8314, 0.0251, 0.7109], ["Mg", 0.471, 0.13, 0.8954], ["O", 0.9837, 0.1269, 0.5916], ["O", 0.6492, 0.0511, 0.9751], ["Mg", 0.5193, 0.0075, 0.7879], ["Mg", 0.9924, 0.3749, 0.8413], ["O", 0.8343, 0.3299, 0.6729], ["O", 0.6877, 0.8671, 0.788], ["O", 0.16, 0.5292, 0.975], ["Al", 0.131, 0.0206, 0.6101], ["O", 0.5611, 0.3403, 0.6917], ["O", 0.7431, 0.7486, 0.9777], ["O", 0.2248, 0.3625, 0.8168], ["O", 0.5154, 0.8522, 0.8582], ["Al", 0.6623, 0.7261, 0.7489], ["Mg", 0.4787, 0.7081, 0.6289], ["Al", 0.9613, 0.8423, 0.9117], ["Mg", 0.3661, 0.0024, 0.6792], ["O", 0.7763, 0.2646, 0.4649], ["O", 0.7507, 0.6303, 0.495], ["O", 0.2329, 0.2673, 0.9756], ["O", 0.9668, 0.6497, 0.6775], ["O", 0.2945, 0.0865, 0.868], ["O", 0.1886, 0.8784, 0.5782], ["Mg", 0.6958, 0.3125, 0.5276], ["Mg", 0.397, 0.4582, 0.8483], ["O", 0.2616, 0.8802, 0.7186], ["O", 0.7219, 0.0502, 0.632], ["O", 0.9788, 0.6491, 0.4688], ["O", 0.024, 0.7233, 0.9496], ["O", 0.5333, 0.0604, 0.7177], ["Mg", 0.7656, 0.5515, 0.8281], ["Mg", 0.4013, 0.4492, 0.6737], ["O", 0.7921, 0.8325, 0.8928], ["O", 0.1241, 0.0426, 0.4666], ["O", 0.8458, 0.4604, 0.9765], ["O", 0.3262, 0.3562, 0.7269], ["Al", 0.1986, 0.4274, 0.7601], ["O", 0.6732, 0.9088, 0.5574], ["Mg", 0.668, 0.3612, 0.6361], ["O", 0.4706, 0.6104, 0.9711], ["Al", 0.0115, 0.2975, 0.5727], ["O", 0.8776, 0.3856, 0.546], ["O", 0.2133, 0.6109, 0.7637], ["O", 0.5778, 0.8474, 0.4651], ["Al", 0.2528, 0.179, 0.8183], ["O", 0.4823, 0.7111, 0.7596], ["Al", 0.4779, 0.2449, 0.7379], ["Mg", 0.9154, 0.5877, 0.5386], ["O", 0.3795, 0.1435, 0.7792], ["O", 0.3557, 0.4349, 0.6096], ["O", 0.8834, 0.7259, 0.5863], ["Al", 0.3236, 0.7094, 0.7277], ["O", 0.38, 0.8827, 0.5041], ["O", 0.0563, 0.4245, 0.6164], ["O", 0.6252, 0.5651, 0.6235], ["O", 0.7615, 0.5786, 0.7586], ["Al", 0.0237, 0.045, 0.8456], ["Mg", 0.7884, 0.6605, 0.642], ["Mg", 0.9749, 0.6118, 0.7571], ["O", 0.8525, 0.9501, 0.4658], ["Al", 0.173, 0.9152, 0.7688], ["O", 0.7941, 0.3599, 0.8436], ["Mg", 0.3017, 0.8838, 0.8786], ["Mg", 0.6126, 0.7489, 0.526], ["O", 0.3526, 0.156, 0.4836], ["Mg", 0.9949, 0.4467, 0.677], ["O", 0.3196, 0.4449, 0.468], ["O", 0.0561, 0.2038, 0.8709], ["O", 0.0295, 0.4169, 0.7417], ["O", 0.1595, 0.6238, 0.5592]]}, "definitions": "The barrier for holes is the channel's valence edge less the insulator's, and that for electrons is the insulator's conduction edge less the channel's. By our own rule, the glass's valence edge passes over one filled level for every 20 anions, which in oxides usually puts it 0.2 to 0.7 eV under the highest, and with nitrogen can put it further. Its conduction edge passes over up to as many empty levels that are spread over fewer than ten atoms.", "run_times": ["r²SCAN and HSE06 on the channel's crystal in our DFT code (8 atoms): 9 s on 16 vCPUs (AMD EPYC).", "melt, quench and vibrations of the glass with PET-MAD, 6 runs (132 atoms): 1,480 to 3,333 s each on 4 vCPUs (AMD EPYC, Intel Xeon).", "r²SCAN relaxation of the glass in our DFT code, 6 runs (132 atoms): 103 to 296 s each on 16 vCPUs (AMD EPYC).", "levels of the glass in our DFT code, once with HSE06 and twice with dielectric-dependent PBE0, 6 runs (132 atoms): 271 to 443 s each on 16 vCPUs (AMD EPYC).", "melt and quench of the insulator on the channel with PET-MAD, 10 runs (249 atoms): 792 to 1,650 s each on 16 vCPUs (AMD EPYC, Intel Xeon).", "r²SCAN relaxation of the stack in our DFT code, 10 runs (249 atoms): 67 to 174 s each on 16 vCPUs (AMD EPYC, Intel Xeon)."]}